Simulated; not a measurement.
{"series": "SiCl(CH3)3* → SiCl(CH3)2* + CH3*, on the clean faces of conductors", "what_changes": "the face", "about": "These values are gathered from the members' own records, and the series may have further members that aren't given here. A pair of members is compared in the methods that have both. The methods disagree on it if two put it in opposite orders, each by more than any stated margin, and it's otherwise too close to tell if one is within that margin. Signs are counted likewise. A percentage is null where the mean size is within the margin. Agreement between methods doesn't show that they're right.", "quantities": [{"quantity": "the reaction's energy, in eV", "methods_and_checks": ["Plane-wave PAW DFT. rev-vdW-DF2 made the structures and vibrations, from starts that learned potentials proposed, and r²SCAN+rVV10, optB88-vdW and RPBE are single points on those structures. optB88-vdW is close kin to rev-vdW-DF2, so their agreement shows little, and RPBE has no dispersion, so it binds large fragments too weakly. A star marks what is adsorbed. Each fragment is alone in its cell on a clean face, where a film that grows is crowded and rough. Energies are electronic, with no zero-point energy unless they say so. Against 9 binding energies of H, O and small molecules on Ru, Rh and Ir, derived from measurements, the mean absolute error was 0.33 eV (29% of the mean size) in rev-vdW-DF2, 0.49 (43%) in r²SCAN+rVV10, 0.33 (29%) in optB88-vdW and 0.29 (25%) in RPBE. In rev-vdW-DF2, all of them were too strong. RPBE's error is mostly that of NH₃ and two alkanes, which it binds too weakly or not at all. In rev-vdW-DF2, 7 differences between them of over 0.2 eV (0.61 on average) were 25% off, and 100% had the right sign. So rev-vdW-DF2 missed our pass mark (0.2 eV and 25%, with differences under 50% off and 85% right in sign). Trends between faces are barely tested. No measured case had a halogen, a precursor or a large ligand, or was on Mo or a compound."], "members": [{"member": "Co(0001)", "note": "SiCl(CH3)3* is taken as it lands from the gas, with no full bond from its Si to the slab. A form with one may be much lower, and may be the one in which it lands on another face.", "rev-vdW-DF2": -0.55, "r²SCAN+rVV10": -0.58, "optB88-vdW": -0.38, "RPBE": 0.12}, {"member": "Cu(111)", "note": "SiCl(CH3)3* is taken as it lands from the gas, with no full bond from its Si to the slab. A form with one may be much lower, and may be the one in which it lands on another face.", "rev-vdW-DF2": 0.53, "r²SCAN+rVV10": 0.25, "optB88-vdW": 0.67, "RPBE": 1.08}, {"member": "Ir(111)", "note": "SiCl(CH3)3* is taken as it lands from the gas, with no full bond from its Si to the slab. A form with one may be much lower, and may be the one in which it lands on another face.", "rev-vdW-DF2": -1.06, "r²SCAN+rVV10": -1.21, "optB88-vdW": -1.0, "RPBE": -0.63}, {"member": "Ni(111)", "note": "SiCl(CH3)3* is taken as it lands from the gas, with no full bond from its Si to the slab. A form with one may be much lower, and may be the one in which it lands on another face.", "rev-vdW-DF2": -0.54, "r²SCAN+rVV10": -0.65, "optB88-vdW": -0.38, "RPBE": 0.09}, {"member": "Ru(0001)", "note": "SiCl(CH3)3* is taken as it lands from the gas, with no full bond from its Si to the slab. A form with one may be much lower, and may be the one in which it lands on another face.", "rev-vdW-DF2": -1.07, "r²SCAN+rVV10": -1.21, "optB88-vdW": -0.87, "RPBE": -0.49}, {"member": "W(110)", "note": "SiCl(CH3)3* is taken as it lands from the gas, with no full bond from its Si to the slab. A form with one may be much lower, and may be the one in which it lands on another face.", "rev-vdW-DF2": -1.29, "r²SCAN+rVV10": -1.56, "optB88-vdW": -1.04, "RPBE": -0.73}], "agreement": {"margin": 0.05, "all methods but RPBE": {"on_each_member's_sign": {"agree": 6, "disagree": 0}, "on_each_pair's_order": {"agree": 12, "disagree": 0, "too_close_to_tell": 3}}, "all methods": {"on_each_member's_sign": {"agree": 4, "disagree": 2}, "on_each_pair's_order": {"agree": 12, "disagree": 0, "too_close_to_tell": 3}}, "r²SCAN+rVV10 against rev-vdW-DF2": {"on_each_member's_sign": {"agree": 6, "disagree": 0}, "on_each_pair's_order": {"agree": 13, "disagree": 0, "too_close_to_tell": 2}, "mean_difference": -0.163, "mean_absolute_difference_as_percent_of_the_mean_size": 19.4, "mean_absolute_difference_in_changes_between_members_as_percent_of_their_mean_size": 15.5}, "optB88-vdW against rev-vdW-DF2": {"on_each_member's_sign": {"agree": 6, "disagree": 0}, "on_each_pair's_order": {"agree": 12, "disagree": 0, "too_close_to_tell": 3}, "mean_difference": 0.163, "mean_absolute_difference_as_percent_of_the_mean_size": 19.4, "mean_absolute_difference_in_changes_between_members_as_percent_of_their_mean_size": 10.2}, "RPBE against rev-vdW-DF2": {"on_each_member's_sign": {"agree": 4, "disagree": 2}, "on_each_pair's_order": {"agree": 13, "disagree": 0, "too_close_to_tell": 2}, "mean_difference": 0.57, "mean_absolute_difference_as_percent_of_the_mean_size": 67.9, "mean_absolute_difference_in_changes_between_members_as_percent_of_their_mean_size": 13.0}}}, {"quantity": "the barrier, as the rise from the reactants to the highest of them, the top and the products, in eV", "methods_and_checks": ["Plane-wave PAW DFT. rev-vdW-DF2 made the structures and vibrations, from starts that learned potentials proposed, and r²SCAN+rVV10, optB88-vdW and RPBE are single points on those structures. optB88-vdW is close kin to rev-vdW-DF2, so their agreement shows little, and RPBE has no dispersion, so it binds large fragments too weakly. A star marks what is adsorbed. Each fragment is alone in its cell on a clean face, where a film that grows is crowded and rough. Energies are electronic, with no zero-point energy unless they say so. Against 15 barriers of small molecules on Ru, Rh, Ir and NiAl, derived from measurements (three are those of functionals that match molecular beams, one of them RPBE), the mean absolute error was 0.41 eV (46% of the mean size) in rev-vdW-DF2, 0.50 (55%) in r²SCAN+rVV10, 0.35 (39%) in optB88-vdW and 0.16 (18%) in RPBE. On average rev-vdW-DF2 put the 7 from the gas 0.56 eV (77%) too low, the 5 splittings on the surface 0.29 eV (31%) too low and the 3 recombinations 0.28 eV (22%) too high. In rev-vdW-DF2, 29 differences between them of over 0.2 eV (0.87 on average) were 58% off, and 86% had the right sign. So rev-vdW-DF2 missed our pass mark (0.2 eV and 25%, with differences under 50% off and 85% right in sign). RPBE met it. Trends between faces are barely tested. No measured case had a halogen, a precursor or a large ligand, or was on Mo or a silicide."], "members": [{"member": "Co(0001)", "note": "On the lowest proposed path DFT couldn't converge this step's saddle, so the barrier is only an estimate, which may be too high or too low. Further bonds part past its top. SiCl(CH3)3* is taken as it lands from the gas, with no full bond from its Si to the slab. A form with one may be much lower, and may be the one in which it lands on another face. ", "r²SCAN+rVV10": 0.97, "optB88-vdW": 1.11, "RPBE": 1.62}, {"member": "Cu(111)", "note": "On the lowest proposed path DFT couldn't converge this step's saddle, so the barrier is only an estimate, which may be too high or too low. SiCl(CH3)3* is taken as it lands from the gas, with no full bond from its Si to the slab. A form with one may be much lower, and may be the one in which it lands on another face. ", "r²SCAN+rVV10": 1.26, "optB88-vdW": 1.56, "RPBE": 2.08}, {"member": "Ir(111)", "note": "SiCl(CH3)3* is taken as it lands from the gas, with no full bond from its Si to the slab. A form with one may be much lower, and may be the one in which it lands on another face. ", "r²SCAN+rVV10": 1.49, "optB88-vdW": 1.42, "RPBE": 1.53}, {"member": "Mo(110)", "note": "On the lowest proposed path DFT couldn't converge this step's saddle, so the barrier is only an estimate, which may be too high or too low. Further bonds part past its top. SiCl(CH3)3* is taken as it lands from the gas, with no full bond from its Si to the slab. A form with one may be much lower, and may be the one in which it lands on another face. ", "optB88-vdW": 0.48, "RPBE": 0.79}, {"member": "Ni(111)", "note": "SiCl(CH3)3* is taken as it lands from the gas, with no full bond from its Si to the slab. A form with one may be much lower, and may be the one in which it lands on another face. ", "rev-vdW-DF2": 1.44, "r²SCAN+rVV10": 1.46, "optB88-vdW": 1.55, "RPBE": 1.89}, {"member": "Ru(0001)", "note": "On the lowest proposed path DFT couldn't converge this step's saddle, so the barrier is only an estimate, which may be too high or too low. Further bonds part past its top. SiCl(CH3)3* is taken as it lands from the gas, with no full bond from its Si to the slab. A form with one may be much lower, and may be the one in which it lands on another face.", "r²SCAN+rVV10": 0.78, "optB88-vdW": 1.06, "RPBE": 1.48}, {"member": "W(110)", "note": "On the lowest proposed path DFT couldn't converge this step's saddle, so the barrier is only an estimate, which may be too high or too low. Further bonds part past its top. SiCl(CH3)3* is taken as it lands from the gas, with no full bond from its Si to the slab. A form with one may be much lower, and may be the one in which it lands on another face. ", "rev-vdW-DF2": 0.72, "r²SCAN+rVV10": 0.68, "optB88-vdW": 0.82, "RPBE": 1.09}]}]}